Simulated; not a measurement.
{"material": "ScNiSi on O-terminated diamond(110)", "family": "contacts to diamond", "design": {"semiconductor": "diamond", "face": "(110)", "contact": "ScNiSi", "termination": "O"}, "name": "ScNiSi on O-terminated diamond(110)", "semiconductor": "diamond", "semiconductor_face": "(110)", "contact": "ScNiSi", "contact_structure": "relaxed from COD 1523283", "contact_space_group": "Pnma", "spin": "none, so any magnetic order is left out", "terminating_element": "O", "segregated_element": null, "method": "Periodic cells of alternating semiconductor and contact, each with two interfaces and its own orientation of the contact, which takes the strain. The learned potential PET-MAD chose each cell's endings and arrangement. Our DFT code then relaxed all but the semiconductor's middle in r²SCAN (PAW, 480 eV). A barrier joins r²SCAN's Fermi level to the bulk's HSE06 band edges through the electrostatic potential in that middle, with spin–orbit coupling in the valence edge. It and the interface energy are means of the cell's two interfaces. The interface energy is against the bulk semiconductor and the strained contact, whose strain energy is the learned potential's, at the chemical potentials given, which are in the middle of any range that is left free, and against the pure element for any added atoms. That with no reservoir has each cell at the potentials that favour it least, of those that the two crystals allow. A relaxation has settled once its forces are under 0.12 eV/Å and the next step promises under 0.03 eV, or once they are under 0.35 eV/Å and two steps have gained under 0.03 eV.", "check_against_measurements": {"summary": "This method failed its comparison with measurements on such contacts. Against published hole barriers of 38 contacts on bare or terminated diamond, it was 0.62 eV off (root mean square), and 0.31 eV too high on average. The difference between two contacts or terminations was 0.66 eV off, which ties with the 0.67 eV of predicting none. Compounds and interface energies are unchecked. That comparison came before terminated faces were made to keep their order, and a rerun of most of those cases was no better. The calculated gap is 5.30 eV, against a measured 5.47 (as quoted by Baumann and Nemanich, Journal of Applied Physics 83, 2072, 1998). So these values are this method's, and aren't known to be a real contact's.", "properties": {}}, "notes": ["with one cell, the barrier is that of the arrangement found, and another search could give a different one", "the interface energy includes the added atoms' binding, against their own gas or crystal, so it can be negative", "every interface is clean and at 0 K; the search lets the outer 3 to 4 Å of each crystal mix, which for a reactive metal can take up most or all of the contact, as that may be only 11 Å thick", "the search is short and can miss the lowest arrangement, and the barriers have no image lowering or band bending", "the k-mesh is shifted to leave out the zone's centre, so states at a band's very edge aren't sampled; a negative barrier means that the Fermi level lies in the band, and its size is rough", "VASP supplied the band edges' small steps from the k-mesh to the true extrema, and the spin–orbit shift", "each face has one terminating atom for each of its outer atoms, and the search favoured arrangements that keep that layer on it under the contact"], "electron_barrier_eV": 4.16, "hole_barrier_eV": 1.14, "hse06_band_gap_eV": 5.3, "interface_energy_J_per_m2": -2.18, "interface_energy_with_no_reservoir_J_per_m2": -1.08, "values_are": "means over the cells", "cells_without_a_result": 0, "barrier_standard_error_eV": 0.52, "barrier_standard_error_is": "from the 0.52 eV by which such a contact's cells usually scatter", "chemical_potentials_against_the_elements_eV": {"C": 0.0, "Sc": -0.92, "Ni": -0.92, "Si": -0.92}, "cells": [{"contact_face": "(100)", "contact_strains_percent": [3.1, -5.3], "area_angstrom2": 53.8, "formula": "C192Ni16O24Sc20Si16", "electron_barrier_eV": 4.16, "hole_barrier_eV": 1.14, "interface_energy_J_per_m2": -2.18, "k_mesh": [4, 4, 1], "largest_force_eV_per_angstrom": 0.132, "relaxation_settled": true, "thickest_mixed_layer_angstrom": 0.0, "contact_atoms": 52, "contact_atoms_over_3.6_angstrom_from_the_semiconductors": 44, "structure_from_the_learned_potential": {"lattice_angstrom": [[0.0, 7.121, 0.0], [-7.553, 0.0, 0.0], [-1.448, 1.542, 37.871]], "species": ["Sc", "Sc", "Ni", "Ni", "Si", "Si", "Si", "Ni", "Si", "Ni", "Sc", "Sc", "Sc", "Sc", "O", "O", "O", "O", "O", "O", "O", "O", "O", "O", "O", "O", "C", "C", "C", "C", "C", "C", "C", "C", "C", "C", "C", "C", "C", "C", "C", "C", "C", "C", "C", "C", "C", "C", "C", "C", "C", "C", "C", "C", "C", "C", "C", "C", "C", "C", "C", "C", "C", "C", "C", "C", "C", "C", "C", "C", "C", "C", "C", "C", "C", "C", "C", "C", "C", "C", "C", "C", "C", "C", "C", "C", "C", "C", "C", "C", "C", "C", "C", "C", "C", "C", "C", "C", "C", "C", "C", "C", "C", "C", "C", "C", "C", "C", "C", "C", "C", "C", "C", "C", "C", "C", "C", "C", "C", "C", "C", "C", "C", "C", "C", "C", "C", "C", "C", "C", "C", "C", "C", "C", "C", "C", "C", "C", "C", "C", "C", "C", "C", "C", "C", "C", "C", "C", "C", "C", "C", "C", "C", "C", "C", "C", "C", "C", "C", "C", "C", "C", "C", "C", "C", "C", "C", "C", "C", "C", "C", "C", "C", "C", "C", "C", "C", "C", "C", "C", "C", "C", "C", "C", "C", "C", "C", "C", "C", "C", "C", "C", "C", "C", "C", "C", "C", "C", "C", "C", "C", "C", "C", "C", "C", "C", "C", "C", "C", "C", "C", "C", "C", "C", "C", "C", "C", "C", "O", "O", "O", "O", "O", "O", "O", "O", "O", "O", "O", "O", "Sc", "Sc", "Sc", "Sc", "Ni", "Si", "Ni", "Si", "Si", "Si", "Ni", "Ni", "Sc", "Sc", "Sc", "Sc", "Ni", "Ni", "Si", "Si", "Si", "Si", "Ni", "Ni", "Sc", "Sc", "Sc", "Sc", "Ni", "Ni", "Si", "Si", "Si", "Si", "Ni", "Ni", "Sc", "Sc"], "cartesian_positions_angstrom": [[-5.581, 6.862, -15.64], [-1.829, 6.857, -15.625], [-1.846, 2.384, -14.674], [-5.567, 2.389, -14.675], [-7.479, 1.174, -14.259], [-3.721, 1.139, -14.236], [-5.56, 4.698, -13.958], [-7.502, 5.942, -13.977], [-1.797, 4.655, -13.875], [-3.671, 5.965, -13.834], [-3.724, 3.543, -11.966], [-1.872, 0.347, -11.916], [-6.015, 6.915, -11.873], [-6.849, 3.248, -11.864], [-3.57, 1.686, -11.051], [-6.209, 5.131, -10.961], [-6.448, 1.479, -10.83], [-1.122, 1.628, -10.78], [-0.244, 6.652, -10.809], [-3.828, 5.055, -10.771], [-5.159, 3.274, -10.674], [-1.567, 4.769, -10.605], [-2.267, 3.498, -10.546], [-4.914, 7.079, -10.371], [-2.578, 6.925, -10.36], [-7.509, 3.54, -10.211], [-3.696, 1.891, -9.613], [-6.302, 5.398, -9.549], [-0.08, 6.172, -9.524], [-5.027, 2.647, -9.486], [-6.291, 1.786, -9.456], [-1.206, 1.856, -9.429], [-3.812, 5.356, -9.433], [-2.432, 2.731, -9.351], [-5.036, 6.257, -9.345], [-1.328, 5.328, -9.322], [-2.557, 6.215, -9.276], [-7.514, 2.681, -9.235], [-6.303, 0.852, -8.222], [-0.02, 7.109, -8.237], [-3.756, 0.892, -8.231], [-1.256, 0.873, -8.213], [-6.29, 4.444, -8.224], [-5.036, 3.554, -8.211], [-3.787, 4.423, -8.197], [-5.034, 0.014, -8.143], [-2.51, 3.574, -8.134], [-1.256, 4.436, -8.118], [-2.525, 0.014, -8.119], [-7.534, 3.562, -8.058], [-3.775, 1.786, -6.955], [-5.032, 2.667, -6.942], [-6.288, 5.351, -6.95], [-7.553, 6.231, -6.945], [-6.29, 1.78, -6.935], [-1.261, 1.78, -6.923], [-3.784, 5.349, -6.926], [-2.522, 2.669, -6.904], [-5.034, 6.245, -6.903], [-1.258, 5.352, -6.898], [-2.522, 6.24, -6.886], [-7.548, 2.663, -6.859], [-5.04, 3.561, -5.671], [-3.775, 0.892, -5.669], [-6.294, 4.454, -5.669], [-1.255, 0.887, -5.666], [0.004, -0.001, -5.674], [-6.294, 0.889, -5.674], [-3.778, 4.448, -5.674], [-5.034, 7.126, -5.654], [-2.514, 3.562, -5.649], [-2.519, 0.002, -5.647], [-1.256, 4.455, -5.648], [-7.551, 3.558, -5.629], [-5.038, 2.67, -4.407], [-3.779, 1.784, -4.408], [-6.285, 5.347, -4.406], [-3.776, 5.336, -4.404], [-6.294, 1.78, -4.406], [0.003, 6.228, -4.407], [-1.256, 1.781, -4.403], [-1.262, 5.344, -4.398], [-2.518, 2.668, -4.4], [-5.027, 6.236, -4.401], [-2.522, 6.236, -4.396], [-7.55, 2.67, -4.388], [0.0, 0.0, -3.147], [-1.259, 4.451, -3.147], [0.0, 3.561, -3.147], [-1.259, 0.89, -3.147], [-5.036, 0.0, -3.147], [-6.294, 4.451, -3.147], [-5.036, 3.561, -3.147], [-6.294, 0.89, -3.147], [-2.518, 0.0, -3.147], [-3.777, 4.451, -3.147], [-2.518, 3.561, -3.147], [-3.777, 0.89, -3.147], [-6.294, 1.78, -1.888], [0.0, 6.231, -1.888], [-6.294, 5.341, -1.888], [0.0, 2.67, -1.888], [-3.777, 1.78, -1.888], [-5.036, 6.231, -1.888], [-3.777, 5.341, -1.888], [-5.036, 2.67, -1.888], [-1.259, 1.78, -1.888], [-2.518, 6.231, -1.888], [-1.259, 5.341, -1.888], [-2.518, 2.67, -1.888], [-5.036, 3.561, -0.629], [-6.294, 0.89, -0.629], [-5.036, 0.0, -0.629], [-6.294, 4.451, -0.629], [-2.518, 3.561, -0.629], [-3.777, 0.89, -0.629], [-2.518, 0.0, -0.629], [-3.777, 4.451, -0.629], [0.0, 3.561, -0.629], [-1.259, 0.89, -0.629], [0.0, 0.0, -0.629], [-1.259, 4.451, -0.629], [-3.777, 5.341, 0.629], [-5.036, 2.67, 0.629], [-3.777, 1.78, 0.629], [-5.036, 6.231, 0.629], [-1.259, 5.341, 0.629], [-2.518, 2.67, 0.629], [-1.259, 1.78, 0.629], [-2.518, 6.231, 0.629], [-6.294, 5.341, 0.629], [-7.553, 2.67, 0.629], [-6.294, 1.78, 0.629], [-7.553, 6.231, 0.629], [-2.518, 0.0, 1.888], [-3.777, 4.451, 1.888], [-2.518, 3.561, 1.888], [-3.777, 0.89, 1.888], [0.0, 0.0, 1.888], [-1.259, 4.451, 1.888], [0.0, 3.561, 1.888], [-1.259, 0.89, 1.888], [-5.036, 0.0, 1.888], [-6.294, 4.451, 1.888], [-5.036, 3.561, 1.888], [-6.294, 0.89, 1.888], [-1.259, 1.78, 3.147], [-2.518, 6.231, 3.147], [-1.259, 5.341, 3.147], [-2.518, 2.67, 3.147], [-6.294, 1.78, 3.147], [-7.553, 6.231, 3.147], [-6.294, 5.341, 3.147], [-7.553, 2.67, 3.147], [-3.777, 1.78, 3.147], [-5.036, 6.231, 3.147], [-3.777, 5.341, 3.147], [-5.036, 2.67, 3.147], [-1.261, 4.45, 4.388], [0.002, 0.001, 4.399], [-6.292, 0.894, 4.394], [-6.29, 4.455, 4.406], [-3.781, 0.891, 4.399], [-2.52, 0.006, 4.407], [-3.775, 4.447, 4.408], [-5.037, -0.004, 4.405], [-2.517, 3.558, 4.407], [-7.55, 3.565, 4.401], [-5.035, 3.561, 4.408], [-1.258, 0.891, 4.409], [-1.271, 5.337, 5.631], [-7.564, 6.232, 5.648], [-6.292, 1.782, 5.646], [-6.299, 5.349, 5.656], [-3.779, 1.78, 5.652], [-2.523, 6.24, 5.674], [-5.028, 6.224, 5.671], [-3.768, 5.336, 5.673], [-2.518, 2.662, 5.67], [-7.551, 2.676, 5.668], [-5.033, 2.672, 5.672], [-1.255, 1.782, 5.677], [-1.264, 4.448, 6.863], [-6.289, 0.901, 6.888], [-7.551, 0.01, 6.898], [-6.293, 4.45, 6.906], [-3.783, 0.9, 6.903], [-5.032, 0.002, 6.926], [-2.512, 3.554, 6.928], [-0.0, 3.562, 6.93], [-2.526, 0.014, 6.956], [-1.258, 0.89, 6.95], [-3.773, 4.441, 6.944], [-5.039, 3.567, 6.956], [-1.276, 5.348, 8.06], [-7.555, 6.219, 8.124], [-6.284, 1.799, 8.12], [-6.302, 5.358, 8.134], [-3.779, 1.788, 8.143], [-5.024, 6.206, 8.203], [-2.525, 6.222, 8.224], [-3.776, 5.337, 8.208], [-2.519, 2.64, 8.226], [-7.557, 2.654, 8.218], [-5.05, 2.674, 8.233], [-1.247, 1.776, 8.24], [-1.294, 4.466, 9.235], [-6.254, 0.879, 9.278], [-7.483, 7.115, 9.332], [-3.772, 0.912, 9.343], [-6.378, 4.521, 9.355], [-5.0, 0.022, 9.436], [-2.52, 3.574, 9.456], [-0.05, 3.644, 9.435], [-3.785, 4.434, 9.484], [-1.178, 0.837, 9.531], [-2.507, 0.06, 9.553], [-5.116, 3.678, 9.61], [-1.304, 5.338, 10.2], [-6.233, 1.6, 10.36], [-3.896, 1.739, 10.366], [-6.545, 5.288, 10.556], [-7.239, 6.556, 10.623], [-3.645, 5.073, 10.662], [-4.985, 6.848, 10.772], [-2.367, 3.268, 10.83], [-1.01, 1.323, 10.814], [-0.141, 3.411, 10.786], [-2.602, 6.922, 10.979], [-5.239, 3.474, 11.051], [-1.932, 5.038, 11.863], [-2.805, 1.6, 11.868], [-6.918, 2.14, 11.924], [-5.074, 5.332, 11.966], [-6.993, 6.447, 13.84], [-5.123, 0.621, 13.88], [-3.262, 6.419, 13.971], [-1.322, 0.531, 13.983], [-7.04, 4.161, 14.209], [-3.283, 4.06, 14.284], [-1.34, 2.87, 14.613], [-5.197, 2.885, 14.725], [-5.16, 5.549, 15.63], [-1.366, 5.499, 15.659], [-3.244, 1.263, 15.716], [-7.021, 1.214, 15.747], [-3.273, 3.896, 16.723], [-7.023, 3.879, 16.659], [-1.364, 2.673, 17.052], [-5.149, 2.646, 17.086], [-3.262, 6.227, 17.548], [-7.034, 6.204, 17.564], [-1.371, 0.331, 17.956], [-5.152, 0.335, 17.952], [-1.38, 4.783, 18.903], [-5.136, 4.777, 18.894], [-3.242, 2.039, 18.97], [-7.051, 2.046, 18.977], [-3.261, 6.49, 19.928], [-7.036, 6.487, 19.92], [-1.372, 0.6, 20.33], [-5.149, 0.618, 20.308], [-3.261, 4.151, 20.807], [-7.029, 4.163, 20.799], [-1.368, 2.935, 21.193], [-5.147, 2.941, 21.204], [-1.37, 5.572, 22.141], [-5.13, 5.611, 22.122]]}, "structure_relaxed_in_r2scan": {"lattice_angstrom": [[0.0, 7.121, 0.0], [-7.553, 0.0, 0.0], [-1.383, 1.76, 37.822]], "species": ["Sc", "Sc", "Ni", "Ni", "Si", "Si", "Si", "Ni", "Si", "Ni", "Sc", "Sc", "Sc", "Sc", "O", "O", "O", "O", "O", "O", "O", "O", "O", "O", "O", "O", "C", "C", "C", "C", "C", "C", "C", "C", "C", "C", "C", "C", "C", "C", "C", "C", "C", "C", "C", "C", "C", "C", "C", "C", "C", "C", "C", "C", "C", "C", "C", "C", "C", "C", "C", "C", "C", "C", "C", "C", "C", "C", "C", "C", "C", "C", "C", "C", "C", "C", "C", "C", "C", "C", "C", "C", "C", "C", "C", "C", "C", "C", "C", "C", "C", "C", "C", "C", "C", "C", "C", "C", "C", "C", "C", "C", "C", "C", "C", "C", "C", "C", "C", "C", "C", "C", "C", "C", "C", "C", "C", "C", "C", "C", "C", "C", "C", "C", "C", "C", "C", "C", "C", "C", "C", "C", "C", "C", "C", "C", "C", "C", "C", "C", "C", "C", "C", "C", "C", "C", "C", "C", "C", "C", "C", "C", "C", "C", "C", "C", "C", "C", "C", "C", "C", "C", "C", "C", "C", "C", "C", "C", "C", "C", "C", "C", "C", "C", "C", "C", "C", "C", "C", "C", "C", "C", "C", "C", "C", "C", "C", "C", "C", "C", "C", "C", "C", "C", "C", "C", "C", "C", "C", "C", "C", "C", "C", "C", "C", "C", "C", "C", "C", "C", "C", "C", "C", "C", "C", "C", "C", "C", "O", "O", "O", "O", "O", "O", "O", "O", "O", "O", "O", "O", "Sc", "Sc", "Sc", "Sc", "Ni", "Si", "Ni", "Si", "Si", "Si", "Ni", "Ni", "Sc", "Sc", "Sc", "Sc", "Ni", "Ni", "Si", "Si", "Si", "Si", "Ni", "Ni", "Sc", "Sc", "Sc", "Sc", "Ni", "Ni", "Si", "Si", "Si", "Si", "Ni", "Ni", "Sc", "Sc"], "cartesian_positions_angstrom": [[-5.595, 6.773, -15.652], [-1.842, 6.774, -15.648], [-1.845, 2.369, -14.489], [-5.586, 2.334, -14.589], [-7.496, 1.105, -14.269], [-3.727, 1.094, -14.269], [-5.603, 4.623, -13.904], [-7.512, 5.886, -14.023], [-1.808, 4.631, -13.82], [-3.706, 5.886, -13.927], [-3.74, 3.416, -12.012], [-1.884, 0.355, -11.988], [-6.06, 6.807, -11.888], [-6.939, 2.968, -11.931], [-3.536, 1.658, -11.068], [-6.084, 5.114, -10.862], [-6.462, 1.31, -10.749], [-1.114, 1.559, -10.784], [-0.276, 6.544, -10.88], [-3.863, 4.907, -10.6], [-5.208, 3.14, -10.799], [-1.625, 4.748, -10.622], [-2.234, 3.46, -10.596], [-4.828, 7.062, -10.37], [-2.62, 6.885, -10.393], [-7.479, 3.514, -10.281], [-3.69, 1.89, -9.625], [-6.286, 5.39, -9.545], [-0.101, 6.164, -9.561], [-5.036, 2.634, -9.537], [-6.29, 1.766, -9.434], [-1.21, 1.844, -9.438], [-3.807, 5.297, -9.386], [-2.439, 2.724, -9.371], [-5.048, 6.328, -9.337], [-1.344, 5.293, -9.361], [-2.562, 6.251, -9.293], [-7.514, 2.677, -9.267], [-6.3, 0.864, -8.208], [-0.021, 7.112, -8.256], [-3.759, 0.911, -8.224], [-1.254, 0.878, -8.218], [-6.286, 4.446, -8.236], [-5.043, 3.547, -8.236], [-3.796, 4.414, -8.172], [-5.025, 0.032, -8.13], [-2.515, 3.565, -8.139], [-1.265, 4.428, -8.14], [-2.527, 0.024, -8.127], [-7.536, 3.564, -8.092], [-3.777, 1.793, -6.952], [-5.043, 2.664, -6.955], [-6.285, 5.351, -6.958], [-7.554, 6.227, -6.962], [-6.3, 1.774, -6.932], [-1.254, 1.78, -6.929], [-3.782, 5.339, -6.916], [-2.52, 2.664, -6.911], [-5.028, 6.243, -6.906], [-1.26, 5.346, -6.913], [-2.522, 6.238, -6.896], [-7.548, 2.672, -6.88], [-5.04, 3.56, -5.682], [-3.779, 0.89, -5.672], [-6.293, 4.453, -5.679], [-1.257, 0.885, -5.671], [0.002, -0.004, -5.681], [-6.294, 0.887, -5.671], [-3.781, 4.45, -5.664], [-5.036, 7.119, -5.653], [-2.519, 3.562, -5.659], [-2.52, -0.002, -5.652], [-1.257, 4.451, -5.656], [-7.55, 3.559, -5.644], [-5.039, 2.671, -4.414], [-3.778, 1.784, -4.412], [-6.293, 5.342, -4.413], [-3.778, 5.34, -4.402], [-6.296, 1.78, -4.407], [-0.0, 6.229, -4.412], [-1.256, 1.779, -4.408], [-1.26, 5.342, -4.404], [-2.517, 2.671, -4.406], [-5.035, 6.232, -4.4], [-2.52, 6.232, -4.398], [-7.552, 2.673, -4.396], [0.0, 0.0, -3.147], [-1.259, 4.451, -3.147], [0.0, 3.561, -3.147], [-1.259, 0.89, -3.147], [-5.036, 0.0, -3.147], [-6.294, 4.451, -3.147], [-5.036, 3.561, -3.147], [-6.294, 0.89, -3.147], [-2.518, 0.0, -3.147], [-3.777, 4.451, -3.147], [-2.518, 3.561, -3.147], [-3.777, 0.89, -3.147], [-6.294, 1.78, -1.888], [0.0, 6.231, -1.888], [-6.294, 5.341, -1.888], [0.0, 2.67, -1.888], [-3.777, 1.78, -1.888], [-5.036, 6.231, -1.888], [-3.777, 5.341, -1.888], [-5.036, 2.67, -1.888], [-1.259, 1.78, -1.888], [-2.518, 6.231, -1.888], [-1.259, 5.341, -1.888], [-2.518, 2.67, -1.888], [-5.036, 3.561, -0.629], [-6.294, 0.89, -0.629], [-5.036, 0.0, -0.629], [-6.294, 4.451, -0.629], [-2.518, 3.561, -0.629], [-3.777, 0.89, -0.629], [-2.518, 0.0, -0.629], [-3.777, 4.451, -0.629], [0.0, 3.561, -0.629], [-1.259, 0.89, -0.629], [0.0, 0.0, -0.629], [-1.259, 4.451, -0.629], [-3.777, 5.341, 0.629], [-5.036, 2.67, 0.629], [-3.777, 1.78, 0.629], [-5.036, 6.231, 0.629], [-1.259, 5.341, 0.629], [-2.518, 2.67, 0.629], [-1.259, 1.78, 0.629], [-2.518, 6.231, 0.629], [-6.294, 5.341, 0.629], [-7.553, 2.67, 0.629], [-6.294, 1.78, 0.629], [-7.553, 6.231, 0.629], [-2.518, 0.0, 1.888], [-3.777, 4.451, 1.888], [-2.518, 3.561, 1.888], [-3.777, 0.89, 1.888], [0.0, 0.0, 1.888], [-1.259, 4.451, 1.888], [0.0, 3.561, 1.888], [-1.259, 0.89, 1.888], [-5.036, 0.0, 1.888], [-6.294, 4.451, 1.888], [-5.036, 3.561, 1.888], [-6.294, 0.89, 1.888], [-1.259, 1.78, 3.147], [-2.518, 6.231, 3.147], [-1.259, 5.341, 3.147], [-2.518, 2.67, 3.147], [-6.294, 1.78, 3.147], [-7.553, 6.231, 3.147], [-6.294, 5.341, 3.147], [-7.553, 2.67, 3.147], [-3.777, 1.78, 3.147], [-5.036, 6.231, 3.147], [-3.777, 5.341, 3.147], [-5.036, 2.67, 3.147], [-1.262, 4.453, 4.395], [-0.002, 0.002, 4.403], [-6.295, 0.891, 4.398], [-6.295, 4.45, 4.405], [-3.778, 0.891, 4.4], [-2.52, 0.002, 4.412], [-3.775, 4.451, 4.413], [-5.035, -0.001, 4.404], [-2.518, 3.56, 4.408], [-7.556, 3.561, 4.408], [-5.035, 3.562, 4.413], [-1.261, 0.89, 4.413], [-1.262, 5.341, 5.641], [-7.553, 6.231, 5.654], [-6.292, 1.78, 5.65], [-6.294, 5.338, 5.66], [-3.777, 1.779, 5.653], [-2.52, 6.233, 5.677], [-5.033, 6.229, 5.665], [-3.774, 5.34, 5.68], [-2.518, 2.667, 5.67], [-7.554, 2.667, 5.671], [-5.033, 2.671, 5.674], [-1.26, 1.779, 5.682], [-1.266, 4.454, 6.876], [-6.29, 0.898, 6.893], [-7.551, 0.006, 6.912], [-6.295, 4.446, 6.917], [-3.783, 0.901, 6.902], [-5.031, -0.001, 6.915], [-2.513, 3.554, 6.932], [-0.006, 3.562, 6.93], [-2.528, 0.008, 6.958], [-1.259, 0.883, 6.959], [-3.77, 4.444, 6.953], [-5.037, 3.574, 6.954], [-1.275, 5.344, 8.089], [-7.546, 6.208, 8.14], [-6.286, 1.805, 8.124], [-6.295, 5.346, 8.147], [-3.789, 1.81, 8.125], [-5.018, 6.199, 8.174], [-2.526, 6.225, 8.237], [-3.771, 5.329, 8.233], [-2.513, 2.642, 8.209], [-7.558, 2.66, 8.219], [-5.054, 2.691, 8.224], [-1.239, 1.771, 8.251], [-1.298, 4.458, 9.264], [-6.256, 0.91, 9.288], [-7.471, 7.079, 9.36], [-3.77, 0.98, 9.329], [-6.37, 4.501, 9.379], [-5.002, -0.037, 9.386], [-2.521, 3.55, 9.436], [-0.048, 3.627, 9.444], [-3.775, 4.416, 9.533], [-1.166, 0.828, 9.557], [-2.53, 0.052, 9.55], [-5.117, 3.669, 9.633], [-1.331, 5.309, 10.266], [-6.193, 1.562, 10.379], [-3.983, 1.732, 10.353], [-6.577, 5.246, 10.604], [-7.185, 6.54, 10.629], [-3.6, 4.931, 10.791], [-4.949, 6.696, 10.605], [-2.351, 3.117, 10.76], [-0.996, 1.224, 10.868], [-0.139, 3.352, 10.797], [-2.726, 6.909, 10.88], [-5.263, 3.438, 11.077], [-1.836, 4.779, 11.929], [-2.8, 1.512, 11.88], [-6.953, 2.093, 11.975], [-5.062, 5.196, 12.012], [-6.952, 6.307, 13.955], [-5.082, 0.479, 13.827], [-3.208, 6.303, 13.996], [-1.278, 0.392, 13.917], [-7.003, 3.998, 14.275], [-3.235, 3.951, 14.316], [-1.329, 2.711, 14.471], [-5.127, 2.725, 14.585], [-5.106, 5.44, 15.662], [-1.322, 5.41, 15.677], [-3.209, 1.235, 15.678], [-6.976, 1.224, 15.692], [-3.214, 3.938, 16.888], [-6.982, 3.936, 16.864], [-1.32, 2.694, 16.956], [-5.099, 2.698, 16.99], [-3.209, 6.252, 17.548], [-6.99, 6.236, 17.561], [-1.321, 0.373, 17.907], [-5.101, 0.373, 17.901], [-1.335, 4.823, 18.918], [-5.088, 4.826, 18.916], [-3.206, 2.021, 18.917], [-6.992, 2.022, 18.913], [-3.213, 6.475, 19.931], [-6.986, 6.471, 19.919], [-1.321, 0.6, 20.281], [-5.101, 0.606, 20.275], [-3.211, 4.133, 20.876], [-6.986, 4.157, 20.831], [-1.313, 2.903, 20.958], [-5.108, 2.912, 20.964], [-1.334, 5.604, 22.142], [-5.082, 5.623, 22.135]]}}], "notes_on_the_results": {"notes": ["the search could add or remove atoms at the chemical potentials given, as if from a reservoir, and the interface energy includes what that gained; had the two crystals been their only source, with pure elements left over, the same cells would give −1.08 J/m², or less if those elements reacted in turn"]}, "run_times": ["structure search with the learned potential PET-MAD, 2 runs (261 to 268 atoms): 1,995 to 2,477 s each on 16 vCPUs (AMD EPYC).", "r²SCAN relaxation in our DFT code (268 atoms): 857 s on 16 vCPUs (AMD EPYC).", "r²SCAN single point in our DFT code (268 atoms): 1,648 s on 16 vCPUs (AMD EPYC)."]}